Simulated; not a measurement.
{"series": "Co(CH2CHCH2)(CO)3*, on the clean faces of conductors", "what_changes": "the face", "about": "These values are gathered from the members' own records, and the series may have further members that aren't given here. A pair of members is compared in the methods that have both. The methods disagree on it if two put it in opposite orders, each by more than any stated margin, and it's otherwise too close to tell if one is within that margin. Signs are counted likewise. A percentage is null where the mean size is within the margin. Agreement between methods doesn't show that they're right.", "quantities": [{"quantity": "the energy of Co(CH2CHCH2)(CO)3(g) → Co(CH2CHCH2)(CO)3*, in eV", "methods_and_checks": ["Plane-wave PAW DFT. rev-vdW-DF2 made the structures and vibrations, from starts that learned potentials proposed, and r²SCAN+rVV10, optB88-vdW and RPBE are single points on those structures. optB88-vdW is close kin to rev-vdW-DF2, so their agreement shows little, and RPBE has no dispersion, so it binds large fragments too weakly. A star marks what is adsorbed. Each fragment is alone in its cell on a clean face, where a film that grows is crowded and rough. Energies are electronic, with no zero-point energy unless they say so. Against 9 binding energies of H, O and small molecules on Ru, Rh and Ir, derived from measurements, the mean absolute error was 0.33 eV (29% of the mean size) in rev-vdW-DF2, 0.49 (43%) in r²SCAN+rVV10, 0.33 (29%) in optB88-vdW and 0.29 (25%) in RPBE. In rev-vdW-DF2, all of them were too strong. RPBE's error is mostly that of NH₃ and two alkanes, which it binds too weakly or not at all. In rev-vdW-DF2, 7 differences between them of over 0.2 eV (0.61 on average) were 25% off, and 100% had the right sign. So rev-vdW-DF2 missed our pass mark (0.2 eV and 25%, with differences under 50% off and 85% right in sign). Trends between faces are barely tested. No measured case had a halogen, a precursor or a large ligand, or was on Mo or a compound. In all 26 whole reactions that were checked against tabulated enthalpies (of metal halides, carbonyls and RuO₄), all four methods put the way from the gaseous precursor to the film too far uphill, by a mean 1.6 to 1.9 eV a molecule (47% to 57% of the mean size). Their spread doesn't show this error, and how it's shared among the steps is unknown."], "members": [{"member": "Co(0001)", "note": "It has a ligand that touches its Co only by another atom than the usual C, which is 2.51 Å away. It changes the cell's moment by -3.0 μB in rev-vdW-DF2, but by +0.1 in r²SCAN+rVV10, so their magnetic states may differ.", "rev-vdW-DF2": -2.64, "r²SCAN+rVV10": -2.75, "optB88-vdW": -2.46, "RPBE": -0.22}, {"member": "CoAl(110)", "rev-vdW-DF2": -0.61, "r²SCAN+rVV10": -0.81, "optB88-vdW": -0.54, "RPBE": 0.5}, {"member": "CoSi(100)", "note": "It has a moment, but r²SCAN+rVV10 would make the whole slab a magnet. So that method ran without spin, and its energy includes rev-vdW-DF2's change with spin, of -0.00 eV. In DFT 2 of its 6 starts didn't stay whole, and the lowest of those became Co(CH2CHCH2)(CO)2* + CO*, so this minimum may be a high and short-lived one, whose energy is no guide to how strongly the face binds it.", "rev-vdW-DF2": -2.01, "r²SCAN+rVV10": -2.34, "optB88-vdW": -1.94, "RPBE": -0.17}, {"member": "CoSi₂(110)", "rev-vdW-DF2": -0.53, "r²SCAN+rVV10": -0.64, "optB88-vdW": -0.67, "RPBE": 0.31}, {"member": "CoSi₂(111)", "rev-vdW-DF2": -0.56, "r²SCAN+rVV10": -0.62, "optB88-vdW": -0.69, "RPBE": 0.29}], "agreement": {"margin": 0.05, "all methods but RPBE": {"on_each_member's_sign": {"agree": 5, "disagree": 0}, "on_each_pair's_order": {"agree": 7, "disagree": 2, "too_close_to_tell": 1}}, "all methods": {"on_each_member's_sign": {"agree": 2, "disagree": 3}, "on_each_pair's_order": {"agree": 6, "disagree": 2, "too_close_to_tell": 2}}, "r²SCAN+rVV10 against rev-vdW-DF2": {"on_each_member's_sign": {"agree": 5, "disagree": 0}, "on_each_pair's_order": {"agree": 8, "disagree": 0, "too_close_to_tell": 2}, "mean_difference": -0.162, "mean_absolute_difference_as_percent_of_the_mean_size": 12.8, "mean_absolute_difference_in_changes_between_members_as_percent_of_their_mean_size": 11.1}, "optB88-vdW against rev-vdW-DF2": {"on_each_member's_sign": {"agree": 5, "disagree": 0}, "on_each_pair's_order": {"agree": 7, "disagree": 1, "too_close_to_tell": 2}, "mean_difference": 0.01, "mean_absolute_difference_as_percent_of_the_mean_size": 9.3, "mean_absolute_difference_in_changes_between_members_as_percent_of_their_mean_size": 14.8}, "RPBE against rev-vdW-DF2": {"on_each_member's_sign": {"agree": 2, "disagree": 3}, "on_each_pair's_order": {"agree": 6, "disagree": 1, "too_close_to_tell": 3}, "mean_difference": 1.41, "mean_absolute_difference_as_percent_of_the_mean_size": 111.2, "mean_absolute_difference_in_changes_between_members_as_percent_of_their_mean_size": 73.2}}}]}